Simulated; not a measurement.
{"formula": "Sc4CuGa3", "space_group": "Pmm2", "property": "relaxed structure and formation energy", "method": {"name": "r²SCAN", "program": "dft", "known_error": "On alloys and other crystals with few anions or none in our tests, it missed measured formation enthalpies by 0.05 eV per atom and volumes by 1.5% on average. Its competing phases and elements may have used any of our builds. Put on one zero, their energies agreed within 0.13 meV per atom in nine of ten, but about one magnetic run in fifty ended in another state."}, "notes": ["A learned potential took the relaxation's first steps, and DFT finished it. No distortion of lower symmetry was looked for, except any that an order of spins or orbitals brings, so the crystal may be unstable against one.", "The hull is built from a list of measured and predicted phases of these elements, in the same method. Most of those were relaxed by a learned potential and then loosely by DFT, which in a few left the potential's cell as it was.", "In our tests the cohesive energies of 22 transition metals missed by 0.4 eV per atom on average, and a compound carries its elements' errors in proportion.", "The states at the Fermi level are averaged over about 0.1 eV.", "A label such as Sc1 counts that element's sites, in the structure's order.", "The formation energy is relative to hcp Sc (ferromagnetic in r²SCAN, unlike the real metal; the moments lower that metal by about 40 meV per Sc atom), fcc Cu and α-Ga."], "caution": "Some of these results are doubtful; see the notes after them.", "values": {"formation_energy_eV_per_atom": -0.559, "energy_above_hull_meV_per_atom": 53, "cohesive_energy_eV_per_atom": 4.12, "band_gap_eV": 0.0, "states_at_fermi_level_per_eV_per_atom": 0.65, "unenhanced_sommerfeld_coefficient_mJ_per_K2_per_mol_of_atoms": 1.54, "density_g_per_cm3": 4.94, "volume_Å3_per_atom": 19.0, "magnetic_order": "ferromagnetic", "kind_of_order_is_decided_in_this_method": false, "net_moment_μB_per_formula_unit": 1.03, "dimensions_of_bonding": 3, "is_polar": true, "nearest_neighbours_Å": {"Cu–Ga": 2.57, "Ga–Ga": 2.61, "Sc–Ga": 2.81, "Sc–Cu": 2.82}, "neighbours": {"Sc1": "1 Cu at 2.83 Å, 6 Ga (4 at 2.84 and 2 at 3.01 Å) and 6 Sc (4 at 3.41 and 2 at 3.51 Å)", "Sc2": "7 Ga (4 at 2.83, 1 at 2.87 and 2 at 2.98 Å) and 6 Sc (4 at 3.45 and 2 at 3.51 Å)", "Sc3": "5 Ga (4 at 2.81 and 1 at 2.95 Å), 2 Cu at 2.86 Å and 6 Sc (4 at 3.45 and 2 at 3.51 Å)", "Sc4": "4 Cu at 2.82 Å, 3 Ga (2 at 2.88 and 1 at 2.91 Å) and 6 Sc (4 at 3.41 and 2 at 3.51 Å)", "Cu": "2 Ga at 2.57 Å and 7 Sc (4 at 2.82, 1 at 2.83 and 2 at 2.86 Å)", "Ga1": "2 Cu at 2.57 Å and 7 Sc (4 at 2.81, 1 at 2.87 and 2 at 2.88 Å)", "Ga2 and Ga3": "2 Ga at 2.61 Å and 7 Sc at 2.83 to 3.01 Å"}, "shortest_distances_of_other_pairs_Å": {"Cu–Cu": 3.51}, "lowest_mixture_of_other_formulas": [{"formula": "Sc3Ga2", "space_group": "I4/mcm", "share_of_atoms": 0.625, "formation_energy_eV_per_atom": -0.643, "structure_is_from": "the Materials Project"}, {"formula": "ScCuGa", "space_group": "Imm2", "share_of_atoms": 0.375, "formation_energy_eV_per_atom": -0.561, "structure_is_from": "Alexandria"}], "energy_above_that_mixture_meV_per_atom": 53}, "structure": {"cell": {"a": 3.506, "b": 4.137, "c": 10.479}, "sites": [["Sc", "1a", 0, 0, 0], ["Sc", "1b", 0, 0.5, 0.3105], ["Sc", "1c", 0.5, 0, 0.5147], ["Sc", "1d", 0.5, 0.5, 0.8029], ["Cu", "1a", 0, 0, 0.7302], ["Ga", "1b", 0, 0.5, 0.5847], ["Ga", "1c", 0.5, 0, 0.233], ["Ga", "1d", 0.5, 0.5, 0.081]], "relaxed_in": "r²SCAN", "before_relaxation": {"source": "a calculated one from the Alexandria database", "space_group": "Pmm2", "cell": {"a": 3.486, "b": 4.202, "c": 10.534}, "sites": [["Sc", "1a", 0, 0, 0], ["Sc", "1b", 0, 0.5, 0.3129], ["Sc", "1c", 0.5, 0, 0.5157], ["Sc", "1d", 0.5, 0.5, 0.8051], ["Cu", "1a", 0, 0, 0.7324], ["Ga", "1b", 0, 0.5, 0.5844], ["Ga", "1c", 0.5, 0, 0.2358], ["Ga", "1d", 0.5, 0.5, 0.0801]]}}, "notes_on_the_results": {"notes": ["Another structure of this formula, one from Alexandria in space group R-3m, lies 5 meV per atom below the crystal. That structure has a formation energy of −0.564 eV per atom and 18.3 Å³ per atom, and is listed with 8 atoms in its primitive cell. On its own mesh of k-points, that structure's gap is zero in r²SCAN.", "The magnetic order is undecided, since a rougher run with opposed spins, which are slight within the atomic spheres, ended near or below parallel spins and wasn't followed up. DFT often gives a metal weak moments that the real one lacks, so this one's may not be real."]}, "run_times": {"relaxation_and_ground_state": ["The learned potential PET-MAD, first guess at the structure, which DFT may not use (8 atoms): 13 s on 4 vCPUs (AMD EPYC).", "r²SCAN single point, 7 runs (8 atoms): from 15 s (200 k-points, light settings) to 56 s (560 k-points) on 4 vCPUs, summing to 4.1 min.", "r²SCAN single point, 6 runs (spin-polarised): from 33 s (8 atoms, 560 k-points) to 2.8 min (16 atoms, 100 k-points, light settings) on 16 vCPUs, summing to 6.8 min.", "r²SCAN relaxation, 2 runs (8 atoms, 5 steps): 13 s (270 k-points) and 27 s (252 k-points, spin-polarised) on 16 vCPUs.", "r²SCAN single point with band energies (8 atoms, 560 k-points, bands at 270 k-points, spin-polarised): 43 s on 16 vCPUs (AMD EPYC).", "Together these used 2.5 vCPU-hours."]}}